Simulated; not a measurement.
{"formula": "SrCuScS3", "space_group": "P2_1/m", "property": "Bader charges", "method": {"name": "r²SCAN, with Bader's analysis of the density", "program": "our DFT code", "known_error": "In our tests on over 100 crystals, our DFT code's and VASP's mean charges of an element differed by 0.01 e in the median, and by about 0.3 e at most, in perchlorates, where our DFT code's match a calculation with all the electrons."}, "notes": ["Sites are numbered by element in the order of the structure's list, and are given only where an element's atoms differ by 0.05 e or more.", "A Bader charge is not an oxidation state: in a salt it's usually smaller, and in an alloy it also counts how the atoms share the space.", "Our own script averages the atoms' charges, and gives any maximum of the density on a bond between two like atoms of a non-metal or metalloid to those atoms.", "The remaining notes are on the crystal's structure and ground state.", "r²SCAN puts Cu's and Ag's filled d levels too high, so such a compound's gap is typically 0.6 to 1.1 eV too narrow, and can close."], "caution": "The crystal's structure or ground state is in some doubt; see the notes after the results.", "structure": {"cell": {"a": 7.958, "b": 3.818, "c": 8.545, "beta": 105.77}, "sites": [["Sr", "2e", 0.2007, 0.25, 0.2438], ["Cu", "2e", 0.0856, 0.25, 0.5907], ["Sc", "2e", 0.6751, 0.25, 0.1612], ["S", "2e", 0.1097, 0.25, 0.8647], ["S", "2e", 0.5509, 0.25, 0.8436], ["S", "2e", 0.7725, 0.25, 0.4728]], "relaxed_in": "r²SCAN", "starting_structure": "a calculated one from the Open Quantum Materials Database"}, "values": {"mean_charges_e": {"Sr": 1.54, "Cu": 0.41, "Sc": 1.87, "S": -1.27}, "charges_of_unlike_sites_e": {"S1": -1.31, "S2": -1.36, "S3": -1.14}, "mean_basin_volumes_Å3": {"Sr": 18.5, "Cu": 12.3, "Sc": 10.1, "S": 28.0}}, "ground_state": {"method": "r²SCAN", "program": "our DFT code", "energy_above_hull_meV_per_atom": 16, "magnetic_order": "none"}, "notes_on_the_results": {"notes": ["The remaining notes are on the crystal's structure and ground state.", "The crystal lies 16 meV per atom above another structure of this formula, one from Alexandria in space group Cmcm."]}, "run_times": {"this_property": ["Our DFT code, r²SCAN single point with Bader charges (12 atoms, 150 k-points): 28 s on 4 vCPUs (AMD EPYC)."]}}